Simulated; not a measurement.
{"formula": "CaPtGa2", "space_group": "Cmcm", "property": "phonon spectrum", "method": {"name": "harmonic phonons by finite displacements in r²SCAN", "program": "The DFT code for the forces and phonopy 4.13 for the interpolation, with our own scripts for the force constants and sums", "known_error": "In our tests on crystals that r²SCAN makes metals without moments, the entropy at 298 K was typically 2% from the measured one and at worst 13% too low (13 crystals), the highest optical frequency at Γ, without any longitudinal shift, typically 4% and at worst 14% (14), and the zone's boundary wasn't tested."}, "notes": ["The force constants are from frozen waves at 12 distinct wavevectors, on a superlattice that is at least 13 Å across.", "The electrons are smeared by 0.15 eV, which weakens any anomaly that comes from the Fermi surface.", "The sums over the modes are given whether or not the crystal survives to each temperature, and leave out anharmonicity, thermal expansion and the electrons' part.", "The k-points can move a metal's low modes far: in our tests a denser mesh raised one by half in one metal, and made a large imaginary one real in another.", "An instability that the Fermi surface causes between the calculated wavevectors could be missed, as could a weak one to a uniform strain.", "The Debye temperature is that of a Debye spectrum with the same mean frequency, and can lie far from the usual one, which rests on the sound waves.", "The dispersion's lines are in the reciprocal axes of the conventional cell, and run from Γ up to the wave that doubles the primitive cell. A point with * is interpolated, which is least sure for the lowest branches, and can make a real mode imaginary.", "Wavevectors q are in the reciprocal axes of the conventional cell. After ≡ comes the shortest equivalent one.", "The values leave out spin–orbit coupling."], "values": {"has_imaginary_modes": false, "highest_frequency_cm-1": 243, "optical_frequencies_at_gamma_cm-1": [78, 84, 84, 92, 117, 121, 127, 133, 140, 146, 148, 148, 158, 181, 191, 191, 191, 197, 199, 220, 231], "frequencies_at_zone_boundary_cm-1": {"q = (1/2, 1/2, 0)": [43, 51, 54, 76, 92, 97, 106, 110, 113, 119, 120, 124, 145, 151, 154, 159, 166, 169, 185, 200, 215, 218, 230, 231], "q = (0, 0, 1/2)": [45, 45, 60, 60, 77, 77, 115, 115, 127, 127, 129, 129, 149, 149, 151, 151, 175, 175, 187, 187, 211, 211, 227, 227], "q = (1, 0, 0) ≡ (0, 1, 0)": [54, 54, 62, 68, 68, 75, 93, 109, 122, 125, 129, 140, 143, 151, 157, 158, 169, 174, 178, 193, 194, 207, 220, 243], "q = (1/2, 1/2, 1/2)": [56, 56, 75, 75, 92, 92, 106, 106, 121, 121, 126, 126, 131, 131, 152, 152, 189, 189, 197, 197, 207, 207, 228, 228], "q = (1, 0, 1/2) ≡ (0, 1, 1/2)": [66, 66, 67, 67, 74, 74, 100, 100, 120, 120, 136, 136, 145, 145, 154, 154, 165, 165, 192, 192, 203, 203, 236, 236]}, "dispersion_cm-1": {"(ζ, 0, 0)": {"ζ = 0": [0, 0, 0, 78, 84, 84, 92, 117, 121, 127, 133, 140, 146, 148, 148, 158, 181, 191, 191, 191, 197, 199, 220, 231], "ζ = 1/4*": [38, 49, 76, 76, 84, 86, 90, 106, 119, 119, 126, 134, 140, 141, 146, 171, 173, 174, 185, 197, 208, 219, 225, 226], "ζ = 1/2*": [51, 51, 63, 71, 93, 94, 107, 111, 113, 115, 118, 124, 148, 152, 152, 162, 166, 170, 184, 202, 208, 226, 229, 230], "ζ = 3/4*": [57, 63, 68, 77, 78, 83, 90, 116, 117, 125, 130, 131, 138, 142, 142, 168, 172, 180, 183, 197, 202, 211, 224, 241], "ζ = 1": [54, 54, 62, 68, 68, 75, 93, 109, 122, 125, 129, 140, 143, 151, 157, 158, 169, 174, 178, 193, 194, 207, 220, 243]}, "(0, ζ, 0)": {"ζ = 0": [0, 0, 0, 78, 84, 84, 92, 117, 121, 127, 133, 140, 146, 148, 148, 158, 181, 191, 191, 191, 197, 199, 220, 231], "ζ = 1/4*": [15, 16, 27, 77, 81, 86, 91, 117, 118, 127, 135, 140, 140, 150, 153, 156, 179, 188, 188, 191, 197, 201, 219, 232], "ζ = 1/2*": [30, 33, 52, 74, 75, 86, 89, 114, 121, 127, 134, 138, 140, 153, 154, 157, 177, 180, 183, 192, 197, 204, 219, 236], "ζ = 3/4*": [44, 47, 68, 69, 69, 77, 92, 111, 124, 127, 128, 140, 142, 152, 156, 158, 173, 175, 179, 193, 195, 207, 219, 241], "ζ = 1": [54, 54, 62, 68, 68, 75, 93, 109, 122, 125, 129, 140, 143, 151, 157, 158, 169, 174, 178, 193, 194, 207, 220, 243]}, "(0, 0, ζ)": {"ζ = 0": [0, 0, 0, 78, 84, 84, 92, 117, 121, 127, 133, 140, 146, 148, 148, 158, 181, 191, 191, 191, 197, 199, 220, 231], "ζ = 1/8*": [13, 17, 21, 77, 81, 84, 95, 118, 122, 126, 134, 135, 142, 147, 154, 161, 177, 182, 191, 198, 198, 201, 221, 231], "ζ = 1/4*": [26, 34, 38, 75, 77, 83, 100, 120, 124, 128, 129, 136, 137, 144, 163, 167, 169, 171, 189, 195, 204, 206, 223, 230], "ζ = 3/8*": [37, 46, 48, 69, 75, 80, 107, 120, 124, 126, 131, 133, 142, 142, 160, 160, 170, 173, 187, 191, 208, 210, 225, 228], "ζ = 1/2": [45, 45, 60, 60, 77, 77, 115, 115, 127, 127, 129, 129, 149, 149, 151, 151, 175, 175, 187, 187, 211, 211, 227, 227]}}, "density_of_states": {"bin_width_cm-1": 20, "percent_of_modes": [0, 1, 7, 11, 9, 10, 15, 12, 9, 10, 8, 8, 0]}, "mean_frequency_cm-1": 138, "mean_frequency_by_element_cm-1": {"Ca": 175, "Pt": 97, "Ga": 141}, "debye_temperature_of_the_mean_frequency_K": 265, "widest_gap_cm-1": 0, "zero_point_energy_meV_per_atom": 25.7, "vibrational_free_energy_meV_per_atom": {"50 K": 25, "100 K": 20, "200 K": -3, "298 K": -37, "600 K": -185, "1000 K": -441}, "vibrational_entropy_J_per_K_mol_atoms": {"50 K": 4.7, "100 K": 14.2, "200 K": 28.5, "298 K": 37.9, "600 K": 54.9, "1000 K": 67.6}, "isochoric_heat_capacity_J_per_K_mol_atoms": {"50 K": 9.1, "100 K": 17.9, "200 K": 22.8, "298 K": 23.9, "600 K": 24.7, "1000 K": 24.8}, "isochoric_specific_heat_at_298_K_J_per_g_K": 0.255, "mean_on_site_force_constant_N_per_m": {"Ca": 78, "Pt": 128, "Ga": 91}, "rms_displacement_along_one_axis_at_298_K_Å": {"Ca": 0.1, "Pt": 0.085, "Ga": 0.098}, "rms_displacement_along_one_axis_at_0_K_Å": {"Ca": 0.052, "Pt": 0.033, "Ga": 0.045}, "rms_displacement_by_axis_at_298_K_Å": {"Ca": {"a": 0.1, "b": 0.09, "c": 0.11}, "Pt": {"a": 0.079, "b": 0.084, "c": 0.093}, "Ga": {"a": 0.09, "b": 0.118, "c": 0.085}}}, "structure": {"cell": {"a": 4.259, "b": 10.263, "c": 6.984}, "sites": [["Ca", "4c", 0, 0.0712, 0.25], ["Pt", "4c", 0, 0.7889, 0.25], ["Ga", "8f", 0, 0.3547, 0.0553]], "relaxed_in": "r²SCAN", "starting_structure": "a calculated one from the Materials Cloud three-dimensional crystals database, as copied in the data set Massive Atomic Diversity"}, "ground_state": {"method": "r²SCAN", "program": "dft", "energy_above_hull_meV_per_atom": 0, "magnetic_order": "none"}, "notes_on_the_results": {"notes": ["The zone's boundary is listed only where a wave doubles the cell. The softest mode there has 63% of its kinetic energy on Pt and 32% on Ga. Pt moves furthest.", "The spectrum has no gap wider than 6 cm⁻¹."]}, "run_times": {"this_property": ["r²SCAN single point (8 atoms, 576 k-points): 24 s on 4 vCPUs (AMD EPYC).", "r²SCAN single point, 64 runs: from 21 s (8 atoms, 576 k-points) to 2.9 min (48 atoms, 96 k-points) on 16 vCPUs (AMD EPYC), summing to 91 min.", "phonopy, phonon spectrum and thermal properties from given force constants (8 atoms): 2 s on 4 vCPUs (AMD EPYC).", "phonopy, phonon density of states from given force constants (8 atoms): 2 s on 4 vCPUs (AMD EPYC).", "phonopy, phonon dispersion from given force constants (8 atoms): 2 s on 4 vCPUs (AMD EPYC).", "Together these used 24 vCPU-hours."]}}